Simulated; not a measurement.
{"formula": "NiCoP2O7", "space_group": "C2", "property": "lattice thermal conductivity", "of": {"temperature_K": 300}, "method": {"name": "the phonons' Boltzmann equation by relaxation times, with three-phonon and isotope scattering but none by spins, and wave-like tunnelling between branches, on forces from r²SCAN+U", "program": "The DFT code and phono3py 4.13, with our own scripts for the force constants", "known_error": "In our tests near 300 K, some in PBEsol, crystals that were too anharmonic for this method or had imaginary modes came out at 0.3 to 4 times the measured value."}, "notes": ["The crystal is taken as perfectly ordered, and any mixing of its elements on one kind of site, as in a solid solution, would usually lower the conductivity, and greatly if their masses differ widely.", "The forces are those of the antiferromagnetic state that was calculated, at 0 K. Heat that the spins carry is left out, and so is their scattering of phonons. That scattering would lower the lattice's part, above all where the spins are disordered. In our test at 300 K, MnF₂, MnO and MnTe, and NiO and Fe₂O₃ with a U, came out at 0.7 to 1.4 times their measured conductivities, but Cr₂O₃ at 3.4 times.", "An element's sites are numbered in the order in which the structure lists them.", "Wavevectors q are in the reciprocal axes of the conventional cell.", "The remaining notes are on the crystal's structure and ground state.", "In our tests on oxides, the gap in r²SCAN with a U missed measured ones by 0.5 eV on average, and was about as often too wide as too narrow.", "r²SCAN+U can choose the wrong magnetic order, or give one to a crystal that really has none."], "caution": "Some of these results are doubtful; see the notes after them.", "values": {"conductivity_W_per_m_K": null}, "structure": {"cell": {"a": 6.482, "b": 8.319, "c": 4.476, "beta": 103.02}, "sites": [["Ni", "2a", 0, 0, 0], ["Co", "2a", 0, 0.3722, 0], ["P", "4c", 0.2176, 0.6813, 0.4059], ["O", "2b", 0, 0.6611, 0.5], ["O", "4c", 0.1223, 0.1854, 0.2865], ["O", "4c", 0.2175, 0.8362, 0.2264], ["O", "4c", 0.2354, 0.5313, 0.2165]], "relaxed_in": "r²SCAN+U (U = 2.4 eV on Ni and 2.3 eV on Co)", "starting_structure": "a calculated one from the Open Quantum Materials Database"}, "ground_state": {"method": "r²SCAN+U", "program": "dft", "energy_above_hull_meV_per_atom": 10, "magnetic_order": "antiferromagnetic"}, "notes_on_the_results": {"notes": ["Those differ slightly, which adds to the error of any difference between the runs, and can by itself fail a check.", "The conductivity isn't settled, since the fitted force constants give imaginary phonons, among them one of 18i cm⁻¹ at q = (1/2, 0, 1/3) (in the Brillouin zone of C2), with 76% of its kinetic energy on O (45% on O1 and 19% on O3), 12% on P and 11% on Ni, so the crystal may be unstable at 0 K in this method, though the error from the fit or the k-points can be as large in a soft mode.", "With the imaginary modes simply left out, phono3py gives 1.6 W/(m K) at 300 K, as a mean over directions, with principal values from 1.5 to 2.0. That is by relaxation times and tunnelling, and without four-phonon scattering. It may be far off, and counts as no value. In our test in DFT, five real crystals with modes of up to 110i cm⁻¹ came out at 0.3 to 1.9 times their measured conductivities.", "A separate calculation of its harmonic spectrum, by frozen waves, found no imaginary mode at its own wavevectors."]}, "run_times": {"this_property": ["Drawing of randomly displaced supercells: 2 s on 4 vCPUs (AMD EPYC).", "r²SCAN+U single point, 48 runs (spin-polarised): from 62 s (88 atoms, 2×2×2 k-mesh) to 7.8 min (110 atoms, 2×2×2 k-mesh) on 16 vCPUs, summing to 2.3 h.", "r²SCAN+U single point, with its SCF unconverged, 14 runs (110 atoms, spin-polarised): from 6.8 min (4 k-points) to 22 min (2×2×2 k-mesh) on 16 vCPUs (AMD EPYC), summing to 2.8 h.", "r²SCAN+U single point, 14 runs (110 atoms, spin-polarised): from 18 min (4 k-points) to 66 min (2×2×2 k-mesh) on 32 vCPUs (Intel Xeon), summing to 7.7 h.", "r²SCAN+U single point, 12 runs (spin-polarised): from 11 min (88 atoms, 3 k-points) to 24 min (88 atoms, 4 k-points) on 16 vCPUs (AMD EPYC), summing to 3.5 h.", "PBEsol+U single point, 4 runs (22 atoms, spin-polarised): from 11 s (24 k-points, light settings) to 42 s (40 k-points) on 4 vCPUs (AMD EPYC), summing to 83 s.", "PBEsol+U single point (22 atoms, 180 k-points, spin-polarised): 17 s on 16 vCPUs (AMD EPYC).", "PBEsol+U search for the lowest filling of the orbitals, 2 runs (22 atoms, 12 k-points, spin-polarised, light settings): 23 to 50 s each on 4 vCPUs (AMD EPYC).", "PBEsol+U relaxation (22 atoms, 40 k-points, spin-polarised, 7 steps): 16 s on 16 vCPUs (AMD EPYC).", "PBEsol+U single point with band energies, 3 runs (22 atoms, 180 k-points, spin-polarised): from 18 s (bands at 10 k-points) to 41 s (bands at 110 k-points) on 16 vCPUs (AMD EPYC), summing to 86 s.", "PBEsol+U DFPT permittivity and Born charges with their ground state (22 atoms, 40 k-points, spin-polarised): 4.5 min on 16 vCPUs (AMD EPYC).", "phono3py, harmonic phonons, after a fit of force constants to given forces (11 atoms, 770 q-points): 2.7 min on 16 vCPUs (AMD EPYC).", "phono3py, phonon Boltzmann transport by relaxation times with three-phonon scattering, after a fit of force constants to given forces (11 atoms, 770 q-points): 6.1 min on 16 vCPUs (AMD EPYC).", "Together these used 390 vCPU-hours."]}}